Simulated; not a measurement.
{"formula": "Ba2Cu(AsO4)2", "space_group": "C2/m", "property": "infrared spectrum", "method": {"name": "r²SCAN, from the harmonic vibrations at Γ and the Born charges, with those charges from Berry phases, and with the electronic permittivity in HSE06", "program": "dft", "known_error": "In our tests of r²SCAN on 200 measured infrared and Raman lines of 41 crystals, half of the frequencies were within 1.6% and nine in ten within 7%, soft ones worst, but no intensity was compared with a measurement; none of those tests was on a magnet."}, "notes": ["In our tests HSE06's electronic permittivity was 5% below the measured one in MnO, and 7 to 25% below PBEsol+U's in four oxides.", "By symmetry, the optical modes are 11Ag + 7Bg, seen in Raman spectra alone; and 7Au + 11Bu, seen in infrared spectra alone.", "Only a few kinds of bond are examined in naming a mode's motion, so it may also stretch others.", "The magnetic order has less symmetry than the atoms, and the modes are averaged over its domains, so any splitting that it causes is left out.", "The lines are at their harmonic, transverse frequencies. Stability away from Γ wasn't calculated. Intensities are areas, averaged over directions and for a mole of the formula as it's written. A relative one has the largest as 100, and is null where symmetry forbids the line. Brackets give the direction of the field that is absorbed. Only the main shares of the kinetic energy are given.", "The remaining notes are on the crystal's structure and ground state.", "r²SCAN can choose the wrong magnetic order, or give one to a crystal that really has none."], "caution": "The crystal's structure or ground state is in some doubt; see the notes after the results.", "values": {"infrared_active_lines": 18, "strongest_line_cm-1": 744, "its_intensity_km_per_mol": 1440, "total_intensity_km_per_mol": 5904, "highest_polar_longitudinal_frequency_cm-1": 910, "lines": [{"frequency_cm-1": 64, "symmetry": "Bg", "relative_intensity": null, "raman_active": true, "kinetic_energy": "Ba 53%, O 27%, As 20%"}, {"frequency_cm-1": 71, "symmetry": "Ag", "relative_intensity": null, "raman_active": true, "kinetic_energy": "Ba 80%"}, {"frequency_cm-1": 92, "symmetry": "Bg", "relative_intensity": null, "raman_active": true, "kinetic_energy": "O 57%, Ba 37%"}, {"frequency_cm-1": 95, "symmetry": "Ag", "relative_intensity": null, "raman_active": true, "kinetic_energy": "Ba 68%, As 22%"}, {"frequency_cm-1": 105, "symmetry": "Au (∥ b)", "relative_intensity": 5, "raman_active": false, "kinetic_energy": "Ba 50%, Cu 18%, O 17%"}, {"frequency_cm-1": 111, "symmetry": "Bu (⊥ b)", "relative_intensity": 10, "raman_active": false, "kinetic_energy": "Ba 47%, O 26%, Cu 15%"}, {"frequency_cm-1": 121, "symmetry": "Bu (⊥ b)", "relative_intensity": 4, "raman_active": false, "kinetic_energy": "Cu 46%, O 26%, Ba 26%"}, {"frequency_cm-1": 130, "symmetry": "Bg", "relative_intensity": null, "raman_active": true, "kinetic_energy": "O 79%", "motion": "turns AsO₄ groups"}, {"frequency_cm-1": 131, "symmetry": "Au (∥ b)", "relative_intensity": 2, "raman_active": false, "kinetic_energy": "O 81%", "motion": "turns AsO₄ groups"}, {"frequency_cm-1": 140, "symmetry": "Ag", "relative_intensity": null, "raman_active": true, "kinetic_energy": "O 40%, As 37%, Ba 23%", "motion": "shifts AsO₄ groups"}, {"frequency_cm-1": 152, "symmetry": "Bu (⊥ b)", "relative_intensity": 12, "raman_active": false, "kinetic_energy": "Ba 31%, O 29%, As 23%"}, {"frequency_cm-1": 178, "symmetry": "Ag", "relative_intensity": null, "raman_active": true, "kinetic_energy": "As 45%, O 32%, Ba 23%", "motion": "shifts AsO₄ groups"}, {"frequency_cm-1": 183, "symmetry": "Au (∥ b)", "relative_intensity": 0, "raman_active": false, "kinetic_energy": "O 98%", "motion": "turns AsO₄ groups"}, {"frequency_cm-1": 196, "symmetry": "Bu (⊥ b)", "relative_intensity": 6, "raman_active": false, "kinetic_energy": "Cu 38%, O 37%, As 19%"}, {"frequency_cm-1": 203, "symmetry": "Bg", "relative_intensity": null, "raman_active": true, "kinetic_energy": "O 81%, As 17%", "motion": "turns AsO₄ groups"}, {"frequency_cm-1": 231, "symmetry": "Ag", "relative_intensity": null, "raman_active": true, "kinetic_energy": "O 80%", "motion": "turns AsO₄ groups"}, {"frequency_cm-1": 273, "symmetry": "Bu (⊥ b)", "relative_intensity": 1, "raman_active": false, "kinetic_energy": "Cu 43%, O 35%, As 21%"}, {"frequency_cm-1": 282, "symmetry": "Au (∥ b)", "relative_intensity": 31, "raman_active": false, "kinetic_energy": "O 51%, Cu 47%"}, {"frequency_cm-1": 331, "symmetry": "Ag", "relative_intensity": null, "raman_active": true, "kinetic_energy": "O 98%", "motion": "bends AsO₄ groups"}, {"frequency_cm-1": 342, "symmetry": "Bg", "relative_intensity": null, "raman_active": true, "kinetic_energy": "O 94%", "motion": "bends AsO₄ groups"}, {"frequency_cm-1": 359, "symmetry": "Au (∥ b)", "relative_intensity": 29, "raman_active": false, "kinetic_energy": "O 73%, As 25%", "motion": "bends AsO₄ groups"}, {"frequency_cm-1": 364, "symmetry": "Bu (⊥ b)", "relative_intensity": 34, "raman_active": false, "kinetic_energy": "O 81%, As 17%", "motion": "bends AsO₄ groups"}, {"frequency_cm-1": 388, "symmetry": "Bu (⊥ b)", "relative_intensity": 18, "raman_active": false, "kinetic_energy": "O 93%", "motion": "bends AsO₄ groups"}, {"frequency_cm-1": 389, "symmetry": "Bg", "relative_intensity": null, "raman_active": true, "kinetic_energy": "O 81%, As 19%", "motion": "bends AsO₄ groups"}, {"frequency_cm-1": 424, "symmetry": "Ag", "relative_intensity": null, "raman_active": true, "kinetic_energy": "O 81%, As 18%", "motion": "bends AsO₄ groups"}, {"frequency_cm-1": 434, "symmetry": "Au (∥ b)", "relative_intensity": 0, "raman_active": false, "kinetic_energy": "O 77%", "motion": "bends AsO₄ groups"}, {"frequency_cm-1": 490, "symmetry": "Ag", "relative_intensity": null, "raman_active": true, "kinetic_energy": "O 89%", "motion": "bends AsO₄ groups"}, {"frequency_cm-1": 493, "symmetry": "Bu (⊥ b)", "relative_intensity": 29, "raman_active": false, "kinetic_energy": "O 71%, Cu 17%", "motion": "bends AsO₄ groups"}, {"frequency_cm-1": 739, "symmetry": "Bg", "relative_intensity": null, "raman_active": true, "kinetic_energy": "O 82%, As 18%", "motion": "stretches As–O antisymmetrically"}, {"frequency_cm-1": 744, "symmetry": "Au (∥ b)", "relative_intensity": 100, "raman_active": false, "kinetic_energy": "O 82%, As 17%", "motion": "stretches As–O antisymmetrically"}, {"frequency_cm-1": 802, "symmetry": "Bu (⊥ b)", "relative_intensity": 53, "raman_active": false, "kinetic_energy": "O 86%", "motion": "stretches As–O antisymmetrically"}, {"frequency_cm-1": 817, "symmetry": "Ag", "relative_intensity": null, "raman_active": true, "kinetic_energy": "O 97%", "motion": "stretches As–O"}, {"frequency_cm-1": 819, "symmetry": "Bu (⊥ b)", "relative_intensity": 15, "raman_active": false, "kinetic_energy": "O 91%", "motion": "stretches As–O"}, {"frequency_cm-1": 826, "symmetry": "Ag", "relative_intensity": null, "raman_active": true, "kinetic_energy": "O 79%, As 21%", "motion": "stretches As–O antisymmetrically"}, {"frequency_cm-1": 864, "symmetry": "Bu (⊥ b)", "relative_intensity": 60, "raman_active": false, "kinetic_energy": "O 83%, As 17%", "motion": "stretches As–O antisymmetrically"}, {"frequency_cm-1": 885, "symmetry": "Ag", "relative_intensity": null, "raman_active": true, "kinetic_energy": "O 83%, As 17%", "motion": "stretches As–O antisymmetrically"}]}, "structure": {"cell": {"a": 12.417, "b": 5.323, "c": 7.095, "beta": 106.93}, "sites": [["Ba", "4i", 0.3266, 0, 0.283], ["Cu", "2a", 0, 0, 0], ["As", "4i", 0.3667, 0, 0.7978], ["O", "4i", 0.2337, 0, 0.6473], ["O", "4i", 0.4567, 0, 0.6641], ["O", "8j", 0.1212, 0.2443, 0.0507]], "relaxed_in": "r²SCAN", "starting_structure": "a calculated one, made by putting other elements into a structure from the Materials Project or the Crystallography Open Database and relaxing it with the learned potential PET-OMat"}, "ground_state": {"method": "r²SCAN", "program": "dft", "energy_above_hull_meV_per_atom": 5, "magnetic_order": "antiferromagnetic"}, "notes_on_the_results": {"notes": ["The Born charges, as means over directions and each element's atoms, are 2.64 for Ba, 1.77 for Cu, 3.23 for As and −1.69 for O. A line's dipole needn't follow from the mean Born charges, since their principal values run from 0.43 to 2.76 for Cu and from −2.57 to −0.97 for O.", "The remaining notes are on the crystal's structure and ground state.", "Without a U, the gap in r²SCAN of a compound with moments on an open d shell can be several times too narrow."]}, "run_times": {"this_property": ["r²SCAN finite-difference Γ-point phonons with their ground state (26 atoms, 36 k-points, spin-polarised): 5.5 min on 16 vCPUs (AMD EPYC).", "r²SCAN single point with Berry-phase polarisation, 40 runs (26 atoms, 80 k-points, spin-polarised): 12 s to 1.9 min each on 16 vCPUs, summing to 33 min.", "HSE06 single point (26 atoms, 12 k-points, spin-polarised): 74 s on 16 vCPUs (Intel Xeon).", "HSE06 DFPT permittivity and Born charges with their ground state (26 atoms, 12 k-points, further k-points of its own for the field's response, spin-polarised): 5.3 min on 32 vCPUs (Intel Xeon).", "Together these used 13 vCPU-hours."]}}